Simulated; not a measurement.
{"formula": "HfRh4Zn2Al", "space_group": "P4/mmm", "property": "relaxed structure and formation energy", "method": {"name": "r²SCAN", "program": "dft", "known_error": "On alloys and other crystals with few anions or none in our tests, it missed measured formation enthalpies by 0.05 eV per atom and volumes by 1.5% on average. Its competing phases and elements may have used any of our builds. Put on one zero, their energies agreed within 0.13 meV per atom in nine of ten, but about one magnetic run in fifty ended in another state."}, "notes": ["A learned potential took the relaxation's first steps, and DFT finished it. No distortion of lower symmetry was looked for, except any that an order of spins or orbitals brings, so the crystal may be unstable against one.", "The values with spin–orbit coupling rest on a further run, with no atom moved. All the others leave it out.", "The hull is built from a list of measured and predicted phases of these elements, in the same method. Most of those were relaxed by a learned potential and then loosely by DFT, which in a few left the potential's cell as it was.", "In our tests the cohesive energies of 22 transition metals missed by 0.4 eV per atom on average, and a compound carries its elements' errors in proportion.", "The states at the Fermi level are averaged over about 0.1 eV.", "A label such as Zn1 counts that element's sites, in the structure's order.", "The formation energy is relative to hcp Hf, fcc Rh, hcp Zn and fcc Al.", "Our list of phases has no other structure of this formula, so none was compared."], "structure": {"cell": {"a": 4.291, "c": 6.147}, "sites": [["Hf", "1a", 0, 0, 0], ["Rh", "4i", 0, 0.5, 0.2623], ["Zn", "1b", 0, 0, 0.5], ["Zn", "1c", 0.5, 0.5, 0], ["Al", "1d", 0.5, 0.5, 0.5]], "relaxed_in": "r²SCAN", "before_relaxation": {"source": "a calculated one from the Open Quantum Materials Database", "space_group": "P4/mmm", "cell": {"a": 4.33, "c": 6.196}, "sites": [["Hf", "1a", 0, 0, 0], ["Rh", "4i", 0, 0.5, 0.2616], ["Zn", "1b", 0, 0, 0.5], ["Zn", "1c", 0.5, 0.5, 0], ["Al", "1d", 0.5, 0.5, 0.5]]}}, "values": {"formation_energy_eV_per_atom": -0.891, "energy_above_hull_meV_per_atom": 0, "cohesive_energy_eV_per_atom": 5.22, "band_gap_eV": 0.0, "states_at_fermi_level_per_eV_per_atom": 0.22, "unenhanced_sommerfeld_coefficient_mJ_per_K2_per_mol_of_atoms": 0.52, "density_g_per_cm3": 10.97, "volume_Å3_per_atom": 14.15, "magnetic_order": "none", "formation_energy_with_spin_orbit_eV_per_atom": -0.891, "band_gap_with_spin_orbit_eV": 0.0, "states_at_fermi_level_with_spin_orbit_per_eV_per_atom": 0.22, "dimensions_of_bonding": 3, "is_polar": false, "nearest_neighbours_Å": {"Rh–Al": 2.6, "Rh–Zn": 2.6, "Hf–Rh": 2.68}, "neighbours": {"Hf": "8 Rh at 2.68 Å and 6 Zn (4 at 3.03 and 2 at 3.07 Å)", "Rh": "4 Zn (2 at 2.60 and 2 at 2.68 Å), 2 Al at 2.60 Å, 2 Hf at 2.68 Å and 5 Rh (1 at 2.92 and 4 at 3.03 Å)", "Zn1": "8 Rh at 2.60 Å, 4 Al at 3.03 Å and 2 Hf at 3.07 Å", "Zn2": "8 Rh at 2.68 Å, 4 Hf at 3.03 Å and 2 Al at 3.07 Å", "Al": "8 Rh at 2.60 Å and 6 Zn (4 at 3.03 and 2 at 3.07 Å)"}, "lowest_mixture_of_other_formulas": [{"formula": "Rh3ZnAl2", "space_group": "P4/mmm", "share_of_atoms": 0.375, "formation_energy_eV_per_atom": -0.984, "structure_is_from": "OQMD"}, {"formula": "HfRh2Zn", "space_group": "Fm-3m", "share_of_atoms": 0.375, "formation_energy_eV_per_atom": -0.9, "structure_is_from": "the Materials Project"}, {"formula": "HfRh4Zn3", "space_group": "P4/mmm", "share_of_atoms": 0.25, "formation_energy_eV_per_atom": -0.709, "structure_is_from": "OQMD"}], "energy_above_that_mixture_meV_per_atom": -8}, "notes_on_the_results": {"notes": ["No lower state came from starting with parallel spins."]}, "run_times": {"relaxation_and_ground_state": ["The learned potential PET-MAD, first guess at the structure, which DFT may not use (8 atoms): 10 s on 4 vCPUs (Intel Xeon).", "r²SCAN single point, 5 runs (8 atoms): from 7 s (256 k-points, light settings) to 15 s (768 k-points) on 4 vCPUs (AMD EPYC), summing to 56 s.", "r²SCAN relaxation (8 atoms, 360 k-points, 5 steps): 18 s on 4 vCPUs (AMD EPYC).", "r²SCAN relaxation (8 atoms, 768 k-points, 4 steps): 9 s on 16 vCPUs (AMD EPYC).", "r²SCAN single point with band energies (8 atoms, 392 k-points, bands at 193 k-points): 14 s on 4 vCPUs (AMD EPYC).", "r²SCAN single point with density of states (8 atoms, 245 k-points, 1,960-point k-mesh for the density of states): 13 s on 4 vCPUs (AMD EPYC).", "r²SCAN+SOC single point with density of states (8 atoms, 245 k-points, 1,960-point k-mesh for the density of states): 18 s on 16 vCPUs (AMD EPYC).", "Together these used 15 vCPU-minutes."]}}